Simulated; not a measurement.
{"formula": "Sb2Te", "space_group": "P-3m1", "property": "phonon-limited electrical resistivity", "method": {"name": "An attempt at harmonic phonons and their coupling to the electrons by linear response in r²SCAN, without spin–orbit coupling", "program": "dft", "known_error": "In our tests it gave 0.35 to 1.6 times the measured resistivities of 37 compounds, and typically 0.85 times."}, "notes": ["The run wasn't on the structure given, but on the one to which it relaxes again in r²SCAN without dispersion forces."], "caution": "The crystal's structure or ground state is in some doubt; see the notes after the results.", "structure": {"cell": {"a": 4.31, "c": 17.787}, "sites": [["Sb", "2c", 0, 0, 0.3489], ["Sb", "2d", "1/3", "2/3", 0.11], ["Sb", "2d", "1/3", "2/3", 0.4343], ["Te", "1a", 0, 0, 0], ["Te", "2d", "1/3", "2/3", 0.7948]], "relaxed_in": "r²SCAN+rVV10", "starting_structure": "a calculated one from the Materials Project"}, "values": {"resistivity_300K_microohm_cm": null}, "ground_state": {"method": "r²SCAN+rVV10", "program": "dft", "energy_above_hull_meV_per_atom": 6, "magnetic_order": "none"}, "notes_on_the_results": {"notes": ["No value is given. On its mesh of k-points, and without spin–orbit coupling, r²SCAN gives it a gap of about 0.2 eV, so the linear response wasn't started. The crystal may be a semiconductor, or a semimetal whose small pockets that mesh misses.", "The remaining notes are on the crystal's structure and ground state.", "The ground state's bands, in r²SCAN+rVV10, touch or overlap only slightly, and that functional can close a real gap."]}, "run_times": {"this_property": ["r²SCAN single point (9 atoms, 36 k-points): 5 s on 4 vCPUs (Intel Xeon).", "r²SCAN relaxation (9 atoms, 98 k-points, 7 steps): 13 s on 4 vCPUs (AMD EPYC).", "r²SCAN relaxation (9 atoms, 162 k-points, 7 steps): 9 s on 16 vCPUs (AMD EPYC).", "Together these used 3.6 vCPU-minutes."]}}